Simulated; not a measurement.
{"formula": "Sr3Bi2O", "space_group": "Cmcm", "property": "electric field gradients and quadrupole couplings", "method": {"name": "r²SCAN+rVV10", "program": "dft", "known_error": "In our tests on 74 crystals, 83 quadrupole couplings of various elements lay typically 10% from the measured ones, and within 25% four times in five, though small ones can be far off."}, "notes": ["The gradients are for atoms at rest. Vzz is the tensor's principal value of largest size. A coupling is the size of eQVzz/h, for the isotope's tabulated quadrupole moment Q (Stone, IAEA, INDC(NDS)-0833, 2021, and for Bi arXiv:2503.19488). A site's number counts its element's sites in the structure's order. The gradients are calculated with harder PAW data than usual, which can change the gradients at elements other than Bi by about a tenth.", "Spin–orbit coupling is left out, which can move the gradients at and beside Bi. In our tests it moved some heavy elements' by next to nothing, and Bi's in Bi₂Se₃ by over half."], "caution": "Some of these results are doubtful; see the notes after them.", "values": {"sites": {"Sr1": {"Vzz_1e21_V_per_m2": 9.38, "asymmetry": 0.66, "isotope": "87Sr", "quadrupole_coupling_size_MHz": 69.2, "highest_NQR_line_MHz": 11.1}, "Sr2": {"Vzz_1e21_V_per_m2": -8.61, "asymmetry": 0.56, "isotope": "87Sr", "quadrupole_coupling_size_MHz": 63.5, "highest_NQR_line_MHz": 10.3}, "Bi1": {"Vzz_1e21_V_per_m2": -82.5, "asymmetry": 0.24, "Vzz_axis": "along b", "isotope": "209Bi", "quadrupole_coupling_size_MHz": 842, "highest_NQR_line_MHz": 140}, "Bi2": {"Vzz_1e21_V_per_m2": 91.5, "asymmetry": 0.08, "Vzz_axis": "along a (towards a neighbouring Bi)", "isotope": "209Bi", "quadrupole_coupling_size_MHz": 934, "highest_NQR_line_MHz": 156}, "O": {"Vzz_1e21_V_per_m2": -1.1, "asymmetry": 0.99, "isotope": "17O", "quadrupole_coupling_size_MHz": 0.683, "highest_NQR_line_MHz": 0.181}}}, "structure": {"cell": {"a": 3.886, "b": 25.667, "c": 7.347}, "sites": [["Sr", "4c", 0, 0.2049, 0.25], ["Sr", "8f", 0, 0.4056, 0.5003], ["Bi", "4c", 0, 0.002, 0.25], ["Bi", "4c", 0, 0.8188, 0.25], ["O", "4c", 0, 0.649, 0.25]], "relaxed_in": "r²SCAN+rVV10", "starting_structure": "a calculated one from the Alexandria database"}, "ground_state": {"method": "r²SCAN+rVV10", "program": "dft", "energy_above_hull_meV_per_atom": 42, "magnetic_order": "none"}, "notes_on_the_results": {"notes": ["At Bi2, a coarser mesh of k-points changes the gradient by 5%.", "By Löwdin's projections, Bi1's p orbital along the axis of Vzz holds 1.41 electrons, and the two across it 1.07 each on average; Bi2's p orbital along the axis of Vzz holds 1.01 electrons, and the two across it 1.38 each on average. These counts move charge from anions to cations, so they compare only between sites with like neighbours, and to about 0.03 electron. In our tests such counts followed large changes of a gradient, but not always those of about 10%.", "At Sr1, Sr2 and O, a coarser mesh of k-points may change the gradient by up to a quarter, or by 0.04 × 10²¹ V/m² where it is small.", "Where the asymmetry is near 1, Vzz's sign and axis say little.", "The remaining notes are on the crystal's structure and ground state.", "Spin–orbit coupling takes the ground state's density of states at the Fermi level from 0.15 to 0.18 per eV per atom."]}, "run_times": {"this_property": ["r²SCAN+rVV10 single point with electric field gradients, 2 runs (12 atoms, 800 eV cutoff): 35 s (315 k-points) and 44 s (560 k-points) on 16 vCPUs (AMD EPYC).", "r²SCAN+rVV10 single point (12 atoms, 315 k-points): 29 s on 16 vCPUs (AMD EPYC).", "Together these used 29 vCPU-minutes."]}}